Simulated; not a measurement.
{"formula": "Rb5IrO6", "space_group": "C2/m", "property": "band gap", "method": {"name": "HSE06, without phonons or spin–orbit coupling", "program": "dft", "known_error": "In our one test on a magnet of a 4d or 5d metal HSE06's gap was about 2 eV wider than the measured one, and in 44 magnetic insulators of 3d metals it missed by 0.7 eV on average."}, "notes": ["The least direct gap is taken within one spin.", "HSE06 with spin–orbit coupling isn't set up here for magnets.", "Spin–orbit coupling, which is left out, may change this gap.", "An atomic sphere holds only a third to three quarters of a 4d or 5d ion's spin.", "Coordinates of k are in the reciprocal axes of the conventional cell.", "The remaining notes are on the crystal's structure and ground state.", "Without a U, r²SCAN can turn an insulating oxide or halide with moments into a metal.", "The magnetic orders were compared without spin–orbit coupling, which is strong on Ir, and can change which is lowest.", "r²SCAN can give a metal moments that are too large, or that the real one lacks, and can choose the wrong order."], "caution": "Some of these results are doubtful; see the notes after them.", "structure": {"cell": {"a": 6.658, "b": 11.366, "c": 6.439, "beta": 111.05}, "sites": [["Rb", "2a", 0, 0, 0], ["Rb", "4g", 0, 0.333, 0], ["Rb", "4h", 0, 0.1668, 0.5], ["Ir", "2d", 0, 0.5, 0.5], ["O", "4i", 0.326, 0, 0.6844], ["O", "8j", 0.1814, 0.3807, 0.6863]], "relaxed_in": "r²SCAN", "starting_structure": "a calculated one from the Alexandria database"}, "values": {"band_gap_eV": 0.98, "gap_type": "indirect", "valence_top_at": "Γ", "conduction_bottom_at": "zone-boundary point k = (0, 1, 0)", "least_direct_gap_eV": 1.02, "least_direct_gap_at": "Γ", "band_gap_with_spin_orbit_eV": null, "sizes_of_the_largest_moments_within_atomic_spheres_μB": {"Ir": 0.81, "O": 0.26}}, "ground_state": {"method": "r²SCAN", "program": "dft", "energy_above_hull_meV_per_atom": 1, "band_gap_eV": 0.0, "band_gap_with_spin_orbit_eV": 0.0, "magnetic_order": "ferromagnetic", "kind_of_order_is_decided_in_this_method": false}, "notes_on_the_results": {"notes": ["Both edges belong to the majority spin.", "HSE06 can hold up moments and open a false gap in a compound of a 4d or 5d metal that is really a metal, as many ruthenates and molybdates are.", "The structure was relaxed as a metal's, since r²SCAN leaves it no gap.", "The remaining notes are on the crystal's structure and ground state.", "The magnetic order is undecided, since the lowest states are too close to rank with confidence.", "Spin–orbit coupling takes the ground state's density of states at the Fermi level from 0.59 to 0.40 per eV per atom. So large a change may come from a sharp peak, and is then unreliable."]}, "run_times": {"this_property": ["HSE06 single point with band energies, 3 runs (12 atoms, 80 k-points, spin-polarised): from 40 s to 84 s (both of those: bands at 11 k-points) on 16 vCPUs, summing to 3.2 min.", "PBEsol+U single point, 6 runs (12 atoms, 18 k-points, spin-polarised): 10 to 13 s each on 4 vCPUs (Intel Xeon), summing to 74 s.", "PBEsol+U search for the lowest filling of the orbitals (12 atoms, 18 k-points, spin-polarised, light settings): 1.7 min on 4 vCPUs (Intel Xeon).", "Together these used 63 vCPU-minutes."]}}